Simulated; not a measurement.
{"material": "amorphous Ge₂₀As₈Te₇₂", "family": "selector and phase-change alloys", "design": {"base": "Te", "second": "Ge", "second_percent": 20, "third": "As", "third_percent": 8, "fourth": null, "fourth_percent": 0}, "nominal_atomic_percent": {"As": 8.0, "Ge": 20.0, "Te": 72.0}, "method": "One cell of this glass, which learned potentials quenched from the melt and DFT then relaxed. One cell's values scatter about the glass's. The melts were cooled under a load, which was chosen to bring six trial glasses near their measured densities. So fast a quench leaves more disorder than a real glass has, and the composition may really crystallise or unmix. VASP then calculated the cells in r²SCAN+rVV10 at one k-point, without spin. A cell counts as relaxed if no force is over 0.15 eV/Å. A learned potential proposes how the ions follow a strain or a field, and directions in which it slides are pinned. That can leave one cell's modulus a fifth too high. The moduli are Voigt's averages, an upper bound. Neighbours are counted within 0.4 Å of the sum of their covalent radii but not across four-membered rings, and their means are over the atoms. The mean bond length averages each kind of bond's median. The formation energy is from the elements' crystals and molecules, whose runs had their own cutoff and k-meshes, with no correction. The electrons' responses are plain r²SCAN's. The spectrum is of independent electrons on a finer mesh, with the empty bands raised by HSE06's shift. Tauc's line is fitted where α is 100,000 to 400,000 per cm. The index is at 1550 nm, from that spectrum alone. The index leaves out the defects' absorption, below the Tauc gap or under 0.25 eV in r²SCAN. A nearly gapless cell's index can be a fifth from the others'.", "check_against_measurements": {"summary": "Against measurements on chalcogenide films and glasses, this method's mean error, and its root-mean-square error in a change, were: density 3% low and 4% (32 cases, and 1 with no value); Young's modulus 14% low and 20% (32 cases); index 7% high and 11% (18 cases); dielectric constant κ 4% high and 24% (8 cases, and 2 with no value); Tauc gap 22% low and 29% (27 cases). Over amorphous materials of all sorts, they were 1% high and 2% for 50 bond lengths, and 1% high and 13% for 53 coordination numbers. Between like materials the Tauc gap did no better than predicting no change. There were too few cases to judge dielectric constant κ. No formation energy or thermal conductivity was compared.", "properties": {"density": {"bar": "met", "least_change_taken_as_resolved": "10%"}, "Young's modulus": {"bar": "missed, with an error in a change of 20%, against a bar of 13% and 44% for predicting no change", "least_change_taken_as_resolved": "22%"}, "refractive index": {"bar": "missed, with an error in a change of 11%, against a bar of 3.5% and 22% for predicting no change", "least_change_taken_as_resolved": "13%"}, "mean bond length": {"bar": "missed, with an error in a change of 2.7% among films, against a bar of 2% and 22% for predicting no change", "least_change_taken_as_resolved": "4%"}, "mean coordination number": {"bar": "missed, with an error in a change of 13% (15% among films), against a bar of 10% and 69% for predicting no change", "least_change_taken_as_resolved": "17%"}}, "failed": {"Tauc gap, between like materials": "an error in a change of 29%, against a bar of 9% and 24% for predicting no change"}}, "atoms_in_the_cell": {"As": 8, "Ge": 20, "Te": 72}, "density_g_per_cm3": 5.323, "youngs_modulus_gpa": 18.756, "mean_coordination": 2.58, "mean_bond_length_angstrom": 2.667, "formation_energy_ev_per_atom": 0.074, "static_dielectric_constant": 22.859, "refractive_index": 4.132, "tauc_gap_ev": 0.7, "bulk_modulus_gpa": 14.755, "shear_modulus_gpa": 7.28, "electronic_dielectric_constant": 14.2, "hse06_gap_between_levels_at_gamma_ev": 0.93, "failures": [], "structure_from_the_learned_potential": {"cubic_cell_side_angstrom": 15.018, "positions_angstrom": {"As": [[1.728, 12.53, 1.208], [3.071, 7.464, 13.712], [1.613, 10.827, 12.363], [6.915, 1.229, 5.921], [10.416, 11.331, 12.272], [9.195, 0.597, 13.593], [13.484, 4.436, 7.604], [10.719, 12.544, 1.389]], "Ge": [[9.403, 1.219, 2.643], [14.412, 13.468, 1.196], [13.678, 3.635, 10.949], [3.903, 10.351, 3.393], [6.813, 7.223, 10.838], [5.693, 13.707, 3.28], [3.0, 3.631, 2.102], [7.031, 12.527, 12.915], [11.684, 11.416, 14.411], [11.756, 9.728, 8.997], [13.725, 6.928, 8.154], [7.793, 4.875, 7.949], [9.283, 1.888, 6.167], [4.157, 13.716, 10.781], [0.829, 3.945, 8.145], [4.741, 11.148, 5.555], [0.229, 7.071, 11.151], [0.839, 5.617, 4.902], [6.17, 9.25, 7.758], [6.243, 2.398, 3.809]], "Te": [[7.212, 6.706, 13.396], [12.913, 12.069, 2.816], [9.902, 4.377, 6.513], [6.693, 7.828, 2.361], [2.31, 12.72, 9.29], [9.633, 0.399, 8.304], [8.25, 3.576, 2.65], [2.959, 8.717, 11.394], [5.42, 0.849, 1.815], [4.018, 7.789, 2.972], [7.048, 9.741, 10.178], [11.369, 7.005, 3.424], [10.221, 7.781, 14.771], [13.321, 2.373, 13.189], [4.701, 6.179, 9.769], [1.8, 1.423, 5.102], [10.912, 1.101, 0.5], [9.171, 10.574, 2.188], [1.379, 11.08, 3.356], [10.944, 8.923, 11.35], [13.554, 13.101, 13.786], [7.275, 10.736, 5.91], [0.117, 6.666, 13.851], [12.118, 12.079, 6.123], [11.211, 5.253, 14.399], [0.901, 5.126, 2.262], [7.566, 2.659, 13.749], [9.366, 2.536, 10.066], [8.229, 14.089, 3.908], [7.875, 6.399, 4.468], [0.065, 8.024, 5.502], [12.614, 6.016, 10.785], [11.814, 4.533, 2.029], [12.725, 9.081, 14.965], [6.191, 6.72, 6.787], [1.709, 1.515, 7.826], [0.037, 14.141, 10.466], [2.395, 1.057, 1.657], [14.449, 1.045, 1.649], [1.375, 10.222, 14.942], [14.626, 14.737, 4.686], [3.959, 5.139, 12.885], [1.22, 4.138, 10.719], [6.049, 13.436, 9.054], [5.574, 8.709, 14.332], [8.123, 13.667, 10.844], [1.426, 14.985, 12.739], [7.978, 13.738, 14.995], [10.534, 11.919, 8.374], [2.418, 5.624, 7.022], [10.43, 9.805, 4.504], [3.613, 9.699, 7.383], [3.578, 1.144, 11.477], [5.95, 2.999, 7.742], [4.464, 12.394, 13.018], [13.814, 4.011, 5.11], [5.289, 11.703, 1.634], [12.588, 2.055, 9.188], [4.118, 13.681, 5.373], [13.823, 8.217, 3.03], [6.747, 2.47, 11.118], [4.804, 4.59, 0.49], [11.357, 7.863, 7.263], [8.899, 5.927, 10.052], [11.17, 1.108, 4.546], [12.239, 0.222, 11.345], [14.512, 13.294, 7.143], [8.189, 10.228, 13.267], [14.206, 9.762, 11.83], [4.255, 3.937, 4.392], [14.351, 10.268, 9.076], [0.526, 3.975, 14.256]]}}, "structure_relaxed_by_dft": {"cubic_cell_side_angstrom": 15.191, "positions_angstrom": {"As": [[1.75, 12.588, 1.116], [2.56, 6.992, 14.25], [1.684, 10.653, 12.577], [7.033, 1.355, 5.938], [10.356, 11.462, 12.67], [9.33, 0.535, 13.754], [13.746, 4.697, 7.571], [10.85, 12.669, 1.615]], "Ge": [[9.475, 1.428, 2.719], [14.602, 13.645, 1.138], [13.675, 3.696, 10.921], [4.105, 10.58, 3.408], [6.92, 7.364, 10.822], [5.901, 13.9, 3.185], [3.05, 3.504, 2.073], [7.059, 12.601, 13.13], [11.719, 11.518, 14.767], [11.92, 9.963, 9.245], [14.151, 7.284, 7.972], [8.01, 5.091, 7.885], [9.401, 2.011, 6.243], [4.166, 13.899, 10.959], [0.866, 4.102, 8.206], [4.849, 11.457, 5.589], [0.091, 6.974, 11.166], [1.194, 5.703, 4.846], [6.363, 9.614, 7.911], [6.264, 2.467, 3.816]], "Te": [[7.131, 6.603, 13.31], [13.162, 12.274, 2.847], [10.027, 4.502, 6.374], [6.812, 7.999, 2.013], [2.393, 12.655, 9.559], [9.69, 0.488, 8.375], [8.234, 3.75, 2.678], [2.995, 8.388, 12.029], [5.556, 0.871, 1.744], [4.327, 7.99, 3.174], [7.147, 9.94, 10.406], [11.667, 6.911, 3.442], [10.272, 7.746, 14.985], [12.88, 2.196, 12.916], [4.933, 6.491, 9.403], [1.838, 1.258, 5.309], [10.94, 1.189, 0.572], [9.449, 10.617, 2.441], [1.538, 11.264, 3.366], [11.048, 9.172, 11.59], [13.548, 13.24, 13.989], [7.359, 11.299, 6.178], [15.107, 6.425, 13.871], [12.128, 12.38, 6.27], [11.297, 5.274, 14.63], [0.857, 4.887, 2.004], [7.656, 2.538, 13.767], [9.446, 2.644, 10.087], [8.424, 14.386, 3.836], [8.554, 7.569, 4.694], [0.177, 8.087, 5.526], [12.661, 6.063, 10.929], [11.913, 4.499, 2.115], [12.733, 9.153, 0.056], [6.526, 7.091, 6.864], [1.738, 1.652, 8.016], [0.063, 14.128, 10.526], [2.531, 0.932, 1.674], [14.729, 1.1, 1.653], [1.235, 10.268, 15.181], [14.781, 14.906, 4.775], [3.554, 4.737, 13.354], [1.115, 4.198, 10.823], [6.109, 13.654, 9.284], [5.523, 8.427, 14.635], [8.198, 13.759, 11.074], [1.294, 15.033, 12.838], [8.229, 13.779, 15.148], [10.785, 12.215, 8.672], [2.465, 5.861, 7.239], [10.485, 9.641, 4.999], [3.807, 9.872, 7.372], [3.411, 1.123, 11.63], [6.127, 3.246, 7.643], [4.471, 12.635, 13.245], [14.301, 4.081, 5.122], [5.454, 11.855, 1.591], [12.777, 2.341, 8.878], [4.213, 13.983, 5.192], [13.952, 8.457, 3.111], [6.862, 2.434, 11.113], [4.914, 4.439, 0.518], [11.551, 8.02, 7.546], [9.034, 6.019, 10.105], [11.289, 1.237, 4.596], [12.421, 0.237, 10.991], [14.75, 13.042, 6.97], [8.158, 10.256, 13.594], [14.395, 9.813, 12.062], [4.198, 3.954, 4.402], [14.547, 10.363, 9.301], [15.075, 3.647, 14.757]]}}, "run_times": ["melt and quench on a learned NEP in LAMMPS, and an anneal on PET-MAD-S 1.6, 6 runs (100 atoms): 1,148 to 1,302 s each on 4 vCPUs (AMD EPYC).", "r²SCAN+rVV10 relaxation in VASP, 6 runs (100 atoms): 1,125 to 2,922 s each on 16 vCPUs (AMD EPYC).", "r²SCAN response to a field in VASP, 2 runs (100 atoms): 3,012 to 3,519 s each on 16 vCPUs (AMD EPYC).", "r²SCAN+rVV10 force constants in VASP, 2 runs (100 atoms): 715 to 961 s each on 16 vCPUs (AMD EPYC, Intel Xeon).", "r²SCAN+rVV10 elastic constants in VASP, 6 runs (100 atoms): 758 to 1,836 s each on 16 vCPUs (AMD EPYC, Intel Xeon).", "HSE06 levels in VASP, 4 runs (100 atoms): 211 to 275 s each on 16 vCPUs (AMD EPYC, Intel Xeon).", "r²SCAN optical spectrum in VASP, 4 runs (100 atoms): 496 to 725 s each on 16 vCPUs (AMD EPYC, Intel Xeon).", "r²SCAN response to a field in VASP, with no result, 2 runs: 91 to 10,050 s each on 16 vCPUs (AMD EPYC, Intel Xeon)."]}